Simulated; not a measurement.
{"formula": "CsYZnSe3", "space_group": "Cmcm", "property": "relaxed structure and ground state", "method": {"name": "PBEsol", "program": "dft", "in_general": "The crystal is relaxed with density functional theory in a plane-wave PAW code, using PBEsol, a GGA functional, with spin. DFT starts from a learned potential's guess (PET-MAD or PET-OMat) where that lies near the starting structure, and from the starting structure too where the guess goes far. A few collinear magnetic orders are tried wherever a moment survives, and the relaxation keeps the starting symmetry unless such an order lowers it. All this is at 0 K, for perfectly ordered crystals, without zero-point energy, spin–orbit coupling, a Hubbard U or long-range dispersion forces."}, "values": {"volume_Å3_per_atom": 29.17, "density_g_per_cm3": 4.97, "formation_energy_eV_per_atom": -1.429, "band_gap_eV": 2.06, "least_direct_gap_eV": 2.06, "magnetic_order": "none"}, "structure": {"cell": {"a": 4.099, "b": 15.799, "c": 10.813}, "sites": [["Cs", "4c", 0, 0.2562, 0.25], ["Y", "4a", 0, 0, 0], ["Zn", "4c", 0, 0.5374, 0.25], ["Se", "4c", 0, 0.9429, 0.25], ["Se", "8f", 0, 0.3818, 0.5594]], "relaxed_in": "PBEsol", "starting_structure": "a measured one from the Crystallography Open Database", "before_relaxation": {"space_group": "Cmcm", "cell": {"a": 4.141, "b": 15.814, "c": 10.928}, "sites": [["Cs", "4c", 0, 0.259, 0.25], ["Y", "4a", 0, 0, 0], ["Zn", "4c", 0, 0.5406, 0.25], ["Se", "4c", 0, 0.9456, 0.25], ["Se", "8f", 0, 0.3813, 0.5578]]}}, "measured": ["Measured at 153 K: a = 4.141 Å, b = 15.814 Å and c = 10.928 Å (Mitchell et al., Inorganic Chemistry, 2002; COD 4317677). The relaxed volume is 2.1% smaller. In the measured cell, the relaxed fractional coordinates put every atom within 0.06 Å of its measured place."], "notes_on_the_results": {"notes": ["Relaxed CsYZnSe₃: space group Cmcm, 12 atoms in the primitive cell, 29.17 Å³ per atom, 4.97 g/cm³", "Neighbours: Cs has 8 Se (2 at 3.59, 4 at 3.63 and 2 at 3.89 Å). Y has 6 Se at 2.85 Å [YSe₆ octahedron]. Zn has 4 Se (2 at 2.42 and 2 at 2.54 Å) [ZnSe₄ tetrahedron, angles 108 to 116°]. Se1 has 2 Zn at 2.54 Å (108° apart), 2 Y at 2.85 Å and 2 Cs at 3.59 Å. Se2 has 1 Zn at 2.42 Å, 2 Y at 2.85 Å and 3 Cs (2 at 3.63 and 1 at 3.89 Å). The shortest Y–Zn distance is 3.44 Å.", "Formation energy: −1.429 eV per atom, from bcc Cs (space group Im-3m), hcp Y (space group P6_3/mmc), hcp Zn (space group P6_3/mmc) and trigonal Se (space group P3_121).", "Magnetism: no moments survive from a start with parallel spins.", "Band gap (PBEsol): 2.06 eV, direct, at Γ. The conduction bands are as low at the zone-boundary point k = (0, 1, 0), to within 0.01 eV. Here k is in the reciprocal axes of the conventional cell."]}, "run_times": {"this_calculation": ["PBEsol single point, 2 runs (12 atoms): 9 s (48 k-points, spin-polarised) and 29 s (120 k-points) on 4 vCPUs.", "PBEsol relaxation (12 atoms, 48 k-points, 6 steps): 18 s on 4 vCPUs (Intel Xeon).", "PBEsol single point with band energies, 2 runs (12 atoms, 48 k-points): 7 s (bands at 8 k-points) and 16 s (bands at 49 k-points) on 4 vCPUs (Intel Xeon).", "Together these used 5.3 vCPU-minutes."]}}